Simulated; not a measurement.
{"formula": "CuPt2Se4", "space_group": "Fd-3m", "property": "relaxed structure and formation energy", "method": {"name": "r²SCAN", "program": "our DFT code", "known_error": "On compounds other than oxides and halides in our tests, it missed measured formation enthalpies by 0.06 eV per atom and volumes by 1.6% on average. Its competing phases and elements may have used any of our builds. Put on one zero, their energies agreed within 0.13 meV per atom in nine of ten, but about one magnetic run in fifty ended in another state."}, "notes": ["A learned potential took the relaxation's first steps, and DFT finished it. No distortion of lower symmetry was looked for, except any that an order of spins or orbitals brings, so the crystal may be unstable against one.", "The values with spin–orbit coupling rest on a further run, with no atom moved. All the others leave it out. In our tests on six compounds, our DFT code and VASP differed by 0.01 eV per atom on average in the coupling's effect on the formation energy.", "The hull is built from a list of measured and predicted phases of these elements, in the same method. Most of those were relaxed by a learned potential and then loosely by DFT, which in a few left the potential's cell as it was.", "In our tests the cohesive energies of 22 transition metals missed by 0.4 eV per atom on average, and a compound carries its elements' errors in proportion.", "The states at the Fermi level are averaged over about 0.1 eV.", "The formation energy is relative to fcc Cu, fcc Pt and trigonal Se."], "values": {"formation_energy_eV_per_atom": -0.353, "energy_above_hull_meV_per_atom": 45, "cohesive_energy_eV_per_atom": 3.98, "band_gap_eV": 0.0, "states_at_fermi_level_per_eV_per_atom": 0.58, "unenhanced_sommerfeld_coefficient_mJ_per_K2_per_mol_of_atoms": 1.37, "density_g_per_cm3": 8.88, "volume_Å3_per_atom": 20.56, "magnetic_order": "none", "formation_energy_with_spin_orbit_eV_per_atom": -0.343, "band_gap_with_spin_orbit_eV": 0.0, "states_at_fermi_level_with_spin_orbit_per_eV_per_atom": 0.59, "dimensions_of_bonding": 3, "is_polar": false, "nearest_neighbours_Å": {"Cu–Se": 2.43, "Pt–Se": 2.53}, "neighbours": {"Cu": "4 Se at 2.43 Å [CuSe₄ tetrahedron]", "Pt": "6 Se at 2.53 Å [PtSe₆ octahedron, angles 86 to 94°]", "Se": "1 Cu at 2.43 Å and 3 Pt at 2.53 Å"}, "shortest_distances_of_other_pairs_Å": {"Pt–Pt": 3.71}, "lowest_mixture_of_other_formulas": [{"formula": "PtSe2", "space_group": "P-3m1", "share_of_atoms": 0.786, "formation_energy_eV_per_atom": -0.458, "structure_is_from": "the Materials Project"}, {"formula": "Cu3Se2", "space_group": "P-42_1m", "share_of_atoms": 0.119, "formation_energy_eV_per_atom": -0.191, "structure_is_from": "the Materials Project"}, {"formula": "PtCu3", "space_group": "Pm-3m", "share_of_atoms": 0.095, "formation_energy_eV_per_atom": -0.158, "structure_is_from": "the Materials Project"}], "energy_above_that_mixture_meV_per_atom": 45}, "structure": {"origin_choice": 2, "cell": {"a": 10.481}, "sites": [["Cu", "8a", 0.125, 0.125, 0.125], ["Pt", "16d", 0.5, 0.5, 0.5], ["Se", "32e", 0.2587, 0.2587, 0.2587]], "relaxed_in": "r²SCAN", "before_relaxation": {"source": "a calculated one from the Alexandria database", "space_group": "Fd-3m", "origin_choice": 2, "cell": {"a": 10.598}, "sites": [["Cu", "8a", 0.125, 0.125, 0.125], ["Pt", "16d", 0.5, 0.5, 0.5], ["Se", "32e", 0.2595, 0.2595, 0.2595]]}}, "notes_on_the_results": {"notes": ["Through its 4 Se, Cu shares corners with 12 Pt. Through its 6 Se, Pt shares edges with 6 Pt, and corners with 6 Cu.", "Another structure of this formula, one built by analogy with a form of CuPt₂S₄, in space group P2/m, lies 30 meV per atom below the crystal. That structure has a formation energy of −0.383 eV per atom and 20.8 Å³ per atom, and is listed with 14 atoms in its primitive cell. On its own mesh of k-points, that structure's gap is zero in r²SCAN.", "No lower state came from starting with parallel or opposed spins. The first, coarse run had moments, which died in the relaxation."]}, "run_times": {"relaxation_and_ground_state": ["The learned potential PET-MAD, first guess at the structure, which DFT may not use (14 atoms): 9 s on 4 vCPUs (Intel Xeon).", "Our DFT code, r²SCAN single point, 7 runs (14 atoms): from 11 s (128 k-points, light settings) to 26 s (7×7×7 k-mesh) on 4 vCPUs (Intel Xeon), summing to 2.2 min.", "Our DFT code, r²SCAN single point, 3 runs (spin-polarised, light settings): from 12 s (14 atoms, 5×5×5 k-mesh) to 57 s (28 atoms, 64 k-points) on 16 vCPUs (Intel Xeon), summing to 1.8 min.", "Our DFT code, r²SCAN relaxation, 2 runs (14 atoms, 5×5×5 k-mesh, spin-polarised, 4 steps): 13 to 20 s each on 16 vCPUs (Intel Xeon).", "Our DFT code, r²SCAN single point with band energies (14 atoms, 6×6×6 k-mesh, bands at 47 k-points): 17 s on 16 vCPUs (Intel Xeon).", "Our DFT code, r²SCAN single point with density of states (14 atoms, 4×4×4 k-mesh, 8×8×8 k-mesh for the density of states): 25 s on 4 vCPUs (Intel Xeon).", "Our DFT code, r²SCAN+SOC single point with density of states (14 atoms, 4×4×4 k-mesh, 8×8×8 k-mesh for the density of states): 27 s on 16 vCPUs (Intel Xeon).", "Together these used 60 vCPU-minutes."]}}